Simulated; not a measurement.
{"formula": "AcGaTiO5", "space_group": "C2/c", "property": "spin–orbit splittings at the band edges", "method": {"name": "r²SCAN with spin–orbit coupling", "program": "dft", "known_error": "In our tests on 11 semiconductors with no atom heavier than tellurium, r²SCAN's split-off energies were typically 5% under the measured ones (in Carrier and Wei, arXiv:cond-mat/0403409), while its gaps are usually too narrow, and its spin splittings have had only one test against measurement (Sakano et al., arXiv:1205.3005)."}, "notes": ["The bands, and so the gap, were made self-consistent with spin–orbit coupling, with no atom moved.", "The crystal has an inversion, which with time reversal keeps every level twofold, so no band's spins are split.", "Coordinates of k are in the reciprocal axes of the conventional cell.", "The remaining notes are on the crystal's structure and ground state.", "In a wide-gap oxide of Ti, V, Nb, Ta, Mo or W, the gap in r²SCAN is typically 0 to 15% below the measured edge of absorption, by our tests."], "values": {"r²SCAN_gap_without_the_coupling_eV": 3.29, "r²SCAN_gap_with_the_coupling_eV": 3.28, "valence_top_at": "near k = (0.27, 0, −0.18)", "conduction_bottom_at": "Γ", "valence_spin_splitting_meV": 0, "valence_spin_splitting_coefficient_α_eV_Å": 0, "conduction_spin_splitting_meV": 0, "conduction_spin_splitting_coefficient_α_eV_Å": 0}, "structure": {"cell": {"a": 6.771, "b": 9.26, "c": 7.251, "beta": 111.33}, "sites": [["Ga", "4e", 0, 0.3129, 0.25], ["Ac", "4e", 0, 0.6678, 0.25], ["Ti", "4a", 0, 0, 0], ["O", "4e", 0, 0.9402, 0.25], ["O", "8f", 0.1, 0.1999, 0.0948], ["O", "8f", 0.1956, 0.4367, 0.4243]], "relaxed_in": "r²SCAN", "starting_structure": "a calculated one from the Alexandria database"}, "ground_state": {"method": "r²SCAN", "program": "dft", "energy_above_hull_meV_per_atom": 31, "magnetic_order": "none"}, "notes_on_the_results": {"notes": ["Without the coupling, neither edge is a threefold level that lies clear of the other bands, so no split-off energy is given."]}, "run_times": {"this_property": ["r²SCAN+SOC single point with band energies (16 atoms, 48 k-points, with a search for the band edges over many further k-points): 3.1 min on 16 vCPUs (AMD EPYC)."]}}